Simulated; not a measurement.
{"formula": "Ag2ZnSiSe4", "space_group": "I-4", "property": "spin–orbit splittings at the band edges", "method": {"name": "r²SCAN with spin–orbit coupling", "program": "dft", "known_error": "In our tests on 11 semiconductors with no atom heavier than tellurium, r²SCAN's split-off energies were typically 5% under the measured ones (in Carrier and Wei, arXiv:cond-mat/0403409), while its gaps are usually too narrow, and its spin splittings have had only one test against measurement (Sakano et al., arXiv:1205.3005)."}, "notes": ["The bands, and so the gap, were made self-consistent with spin–orbit coupling, with no atom moved.", "Coordinates of k are in the reciprocal axes of the conventional cell.", "The remaining notes are on the crystal's structure and ground state.", "r²SCAN puts Cu's and Ag's filled d levels too high, so such a compound's gap is typically 0.6 to 1.1 eV too narrow, and can close."], "values": {"r²SCAN_gap_without_the_coupling_eV": 1.4, "r²SCAN_gap_with_the_coupling_eV": 1.35, "valence_top_at": "near k = (0.05, 0, 0)", "conduction_bottom_at": "Γ", "valence_split_off_energy_eV": 0.21, "valence_spin_splitting_meV": 44, "valence_spin_splitting_coefficient_α_eV_Å": 0.38, "conduction_spin_splitting_meV": 0, "conduction_spin_splitting_coefficient_α_eV_Å": "under 0.05"}, "structure": {"cell": {"a": 5.981, "c": 10.79}, "sites": [["Ag", "2a", 0, 0, 0], ["Ag", "2c", 0, 0.5, 0.25], ["Zn", "2b", 0, 0, 0.5], ["Si", "2d", 0, 0.5, 0.75], ["Se", "8g", 0.2096, 0.2645, 0.6295]], "relaxed_in": "r²SCAN", "starting_structure": "a calculated one, made by putting other elements into a structure from the Materials Project or the Crystallography Open Database and relaxing it with the learned potential PET-OMat"}, "ground_state": {"method": "r²SCAN", "program": "dft", "energy_above_hull_meV_per_atom": 6, "magnetic_order": "none"}, "notes_on_the_results": {"notes": ["Without the coupling, the valence edge at Γ has three levels within 191 meV. With it, the second pair of levels there lies 153 meV lower than the first, and the third 329 meV lower. That fits one threefold level which the crystal field has split, with a split-off energy of 213 meV, though the levels' orbitals weren't examined.", "Without the coupling, the conduction edge isn't a threefold level that lies clear of the other bands, so it gets no split-off energy.", "Spins at the valence edge: the band's two branches lie 44 meV apart. The edge lies 0.055 Å⁻¹ from Γ, where time reversal makes them meet, and 9.5 meV higher than the band there. Near Γ they part by 2αk, with a linear coefficient α of 0.38 eV Å across [0 0 1] and next to nothing along it. The spins turn the opposite way to k as k goes round the point, in Dresselhaus's pattern. Their component along any one axis makes up at most 50% of their squared length, with each direction of k weighted by its splitting squared.", "Spins at the conduction edge: the band's two branches lie within 1 meV of each other. Near Γ they have no splitting that is linear in k, or one with a coefficient under 0.05 eV Å."]}, "run_times": {"this_property": ["r²SCAN+SOC single point with band energies (8 atoms, 4×4×4 k-mesh, with a search for the band edges): 1.8 min on 16 vCPUs (AMD EPYC)."]}}